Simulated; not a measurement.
{"formula": "Bi2Ti4O11", "space_group": "C2/m", "property": "electric field gradients and quadrupole couplings", "method": {"name": "r²SCAN", "program": "dft", "known_error": "In our tests on 74 crystals, 83 quadrupole couplings of various elements lay typically 10% from the measured ones, and within 25% four times in five, though small ones can be far off."}, "notes": ["The gradients are for atoms at rest. Vzz is the tensor's principal value of largest size. A coupling is the size of eQVzz/h, for the isotope's tabulated quadrupole moment Q (Stone, IAEA, INDC(NDS)-0833, 2021, and for Bi arXiv:2503.19488). A site's number counts its element's sites in the structure's order. The gradients are calculated with harder PAW data than usual, which can change the gradients at elements other than Bi by about a tenth.", "Spin–orbit coupling is left out, which can move the gradients at and beside Bi. In our tests it moved some heavy elements' by next to nothing, and Bi's in Bi₂Se₃ by over half."], "values": {"sites": {"Bi": {"Vzz_1e21_V_per_m2": -56.6, "asymmetry": 0.53, "Vzz_axis": "towards a neighbouring O", "isotope": "209Bi", "quadrupole_coupling_size_MHz": 577, "highest_NQR_line_MHz": 94.0}, "Ti1": {"Vzz_1e21_V_per_m2": 2.9, "asymmetry": 0.19, "isotope": "49Ti", "quadrupole_coupling_size_MHz": 17.3, "highest_NQR_line_MHz": 3.7}, "Ti2": {"Vzz_1e21_V_per_m2": 0.76, "asymmetry": 0.13, "isotope": "49Ti", "quadrupole_coupling_size_MHz": 4.57, "highest_NQR_line_MHz": 0.976}, "O1": {"Vzz_1e21_V_per_m2": -1.89, "asymmetry": 0.02, "isotope": "17O", "quadrupole_coupling_size_MHz": 1.17, "highest_NQR_line_MHz": 0.35}, "O2": {"Vzz_1e21_V_per_m2": -2.76, "asymmetry": 0.8, "isotope": "17O", "quadrupole_coupling_size_MHz": 1.71, "highest_NQR_line_MHz": 0.467}, "O3": {"Vzz_1e21_V_per_m2": 1.41, "asymmetry": 0.01, "isotope": "17O", "quadrupole_coupling_size_MHz": 0.873, "highest_NQR_line_MHz": 0.262}, "O4": {"Vzz_1e21_V_per_m2": 4.59, "asymmetry": 0.55, "isotope": "17O", "quadrupole_coupling_size_MHz": 2.84, "highest_NQR_line_MHz": 0.81}, "O5": {"Vzz_1e21_V_per_m2": -2.57, "asymmetry": 0.55, "isotope": "17O", "quadrupole_coupling_size_MHz": 1.59, "highest_NQR_line_MHz": 0.454}, "O6": {"Vzz_1e21_V_per_m2": -2.67, "asymmetry": 0.09, "isotope": "17O", "quadrupole_coupling_size_MHz": 1.65, "highest_NQR_line_MHz": 0.495}}}, "structure": {"cell": {"a": 14.723, "b": 3.777, "c": 10.164, "beta": 132.79}, "sites": [["Bi", "4i", 0.3898, 0, 0.1404], ["Ti", "4i", 0.1191, 0, 0.5331], ["Ti", "4i", 0.1618, 0, 0.2183], ["O", "2a", 0, 0, 0], ["O", "4i", 0.0633, 0, 0.6683], ["O", "4i", 0.1255, 0, 0.3551], ["O", "4i", 0.2094, 0, 0.0501], ["O", "4i", 0.2994, 0, 0.7601], ["O", "4i", 0.3547, 0, 0.4291]], "relaxed_in": "r²SCAN", "starting_structure": "a calculated one from the Materials Project"}, "ground_state": {"method": "r²SCAN", "program": "dft", "energy_above_hull_meV_per_atom": 0, "magnetic_order": "none"}, "notes_on_the_results": {"notes": ["By Löwdin's projections, Bi's p orbital along the axis of Vzz holds 0.61 electrons, and the two across it 0.49 each on average. These counts move charge from anions to cations, so they compare only between sites with like neighbours, and to about 0.03 electron. So small an imbalance says little about the gradient.", "The remaining notes are on the crystal's structure and ground state.", "Without spin–orbit coupling, a wide gap in r²SCAN of an oxide of Bi is typically within about 10% of the measured edge of absorption."]}, "run_times": {"this_property": ["r²SCAN single point with electric field gradients (17 atoms, 192 k-points, 800 eV cutoff): 20 s on 16 vCPUs (AMD EPYC).", "r²SCAN single point (17 atoms, 192 k-points): 12 s on 16 vCPUs (Intel Xeon).", "Together these used 8.5 vCPU-minutes."]}}